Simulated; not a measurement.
{"property": "capture of carriers at a defect's level", "host": "α-Al₂O₃", "formula": "Al2O3", "space_group": "R-3c", "defect": "Mg on a site of Al next to N on a site of O", "symbol": "Mg_Al–N_O", "level": "(-1/-2)", "series": ["Capture at the levels of Mg_Al–N_O in α-Al₂O₃", "Capture at the (-1/-2) level of Mg_Al in α-Al₂O₃, alone and with a neighbouring defect", "Capture at the (-1/-2) level of N_O in α-Al₂O₃, alone and with a neighbouring defect"], "method": "Every value is calculated by DFT, and not measured, in our plane-wave PAW DFT code. Each is under its method's name: the screened hybrid HSE06; DD-r²SCAN, which is r²SCAN with a share of 1/ε∞ = 0.322 of unscreened exact exchange; the middle-range hybrid HISS; or plain r²SCAN, whose gap is too narrow. The cell has 190 sites, on r²SCAN's lattice, with one mean-value k-point and smooth cutoffs centred on 510 eV (HSE06 and HISS) and 540 eV (DD-r²SCAN and r²SCAN). Each charge's start came from a search of many sites, shapes and spins in r²SCAN and HSE06, on an earlier build. HSE06 relaxed those starts. To find two states that a downhill path joins, one charge's structure is then given the other charge and relaxed. Each method relaxed both states at those spins, and followed each along the line through the minima, with closed shells kept unpolarised. Lower electronic states were searched for at both minima's structures, and not at the other points. The points take a looser SCF tolerance than the default, which moved a test's energy by under 0.2 meV. Where the carrier leaves its orbital on the defect, the difference of the two curves is extended as a straight line. Levels have Kumagai and Oba's correction (Phys. Rev. B 89, 195205), and count from that method's own band edges. The ions beyond the cell are added, as a second vibration that a point charge displaces, to the relaxation energies, Huang–Rhys factors, light, barriers and cross-sections. Cross-sections follow Alkauskas, Yan and Van de Walle (Phys. Rev. B 90, 075202), on each method's anharmonic curves. All take HSE06's electron–phonon coupling with the bands within 26 meV of the edge, uncorrected for the cell's charge, and a point charge's Sommerfeld factor at HSE06's harmonic mean mass. That analysis is by our own code. There is no spin–orbit coupling, dispersion term, vibrational entropy or narrowing of the gap by vibrations.", "lab_check": {"result": "This kind missed most of the marks that were set before it was compared with measurements. Only its levels passed. The figures are HSE06's, mostly for Si, Ge and GaN, and no gate oxide or silicon nitride was checked.", "levels": "Passed in HSE06 and DD-r²SCAN, and missed in the other two. 55 of 57 were found, and missed by 0.13 eV on average (10% of the gap), and by up to 0.67. DD-r²SCAN's missed by 0.13, HISS's by 0.18 and r²SCAN's by 0.28. Differences within a host missed by 0.14 eV, which is 90% of their mean size, though those over 0.2 eV had the right sign in 93% of pairs. The only three in oxides (Ga₂O₃ and ZnO) were all about 0.4 eV too shallow (34 to 71% of their depth). HSE06's gaps of GaN and AlN are 8% too narrow, and the other hybrids' 5 to 16% too wide. Oxides' gaps may be further off.", "relaxation_energies": "Missed. 20 were too large by 0.17 eV on average (53% of the measured mean), as an offset and not a factor, and the other hybrids' were larger still. In GaN about 0.07 eV of that comes from how the measured ones are defined. Changes within a host were good to 28%, and those over 0.1 eV had the right sign in 96% of pairs. Ten phonon energies were 37% too low, largely as they leave out the ions beyond the cell.", "light": "Missed. All 16 energies were too low, by 0.45 eV on average (17%; DD-r²SCAN's missed by 12% and HISS's by 11%) and by up to 1.3 in ZnO, though changes over 0.2 eV within a host all had the right sign. Ten widths in GaN were within 11% on average, but their order was unreliable.", "cross_sections": "Missed badly. 30 of 44 got a value. The 16 that release under three times their relaxation energy were off by a median factor of 10, and by up to 10⁵. The other 14 were off by a median factor of about 6,000, and by up to 10¹⁰ or more, nearly all too low, as were all 7 at attractive centres.", "barriers": "Missed. The cross-sections' own had a value for only 11, which missed by 0.02 eV on average, or as much as their size. Of the 16 classical barriers on the curves, 8 were under 0.1 eV, and the rest were 0.12 to 2.3 eV. So a high barrier or a small cross-section here doesn't show that the real capture is slow."}, "known_error": "A random sample, of 69 levels of 25 defects, was repeated in HSE06 in a cell about twice as large, at one k-point. In gaps over 2 eV the levels moved by 0.3% of the gap on average, the relaxation energies by 1.5% of their mean and the barriers by 5% of theirs. In narrower gaps those were 1.3%, 7% and 27%, the last mostly in a few cases. Cross-sections typically moved under twofold, but at worst by over 10⁵ (in Ge). By the later, fuller set of those repeats, about one in nine distances between the minima, and one in seven Huang–Rhys factors, moved by 10% or more. Searching 26 crossings in all coordinates changed their barriers by about 20% of their mean, and lowered 5 by over 0.1 eV. In a small cell, VASP's HSE06 repeated 172 sums of the two relaxation energies to 0.3% of their mean in the wider gaps, and to 0.5% in the narrower. In one more it ended in another electronic state, and was 55% higher. A barrier that rests on an extended curve is rough. Searching 61 defects again, with three times the random moves, found a lower state at 7 of their 183 stable charges (4%).", "definitions": "Q is the mass-weighted distance along the straight line from the higher charge's minimum (x = 0) to the lower's (x = 1). A charge's relaxation energy is its energy at the other's structure above its own minimum. Its phonon energy is from the cell's curvature along Q about that minimum, and its Huang–Rhys factor counts the phonons in its relaxation. A barrier on the curves is the least classical energy at which the two states meet, with the carrier at its band's edge. Tunnelling or a crossing off the line can make a real activation energy far lower, and a repulsive centre's field adds to it. Marcus's is (released − λ)²/4λ, for the mean relaxation energy λ, where the two are within twofold. A capture is inverted if it releases more than the final charge's relaxation energy. Light's energies are vertical ones, between the level and that band's edge. They're given where they lie in the gap and both charges keep the carrier on the defect, and don't show that it glows. A width is at half height, for a Gaussian. It takes one vibration along the line for all those in the cell, and so is narrower than they would give wherever soft and stiff ones both take part. A cross-section is for direct capture by many phonons alone, into one final structure, and is the coefficient over √(3kT/m), with the density-of-states mass. It leaves out capture through excited or hydrogen-like states, other vibrations, Auger capture and light, so a real one can be far larger. The carrier is taken to be in its band, though many oxides trap holes by themselves. A host's atom between the sites, with an empty site beside it, has sometimes just swung aside by about 1 Å, with its bonds whole. A small v is a vacancy.", "notes_with_values_in_HSE06_unless_they_name_another_method": ["Some of these results are doubtful; see the notes after them."], "band_gap_eV": {"HSE06": 8.11, "DD-r²SCAN": 10.15, "HISS": 9.45, "r²SCAN": 7.15}, "level_above_valence_band_eV": {"HSE06": 3.95, "DD-r²SCAN": 5.16, "HISS": 4.66, "r²SCAN": 3.22}, "distance_between_the_minima_u½Å": {"HSE06": 1.3, "DD-r²SCAN": 1.34, "HISS": 1.34, "r²SCAN": 1.27}, "longest_move_of_an_atom_Å": {"HSE06": 0.12, "DD-r²SCAN": 0.13, "HISS": 0.13, "r²SCAN": 0.12}, "part_of_each_relaxation_energy_from_ions_beyond_the_cell_eV": 0.39, "states": [{"charge": -1, "net_spin_μB": 1, "structure_in_HSE06": "One Mg lies on a 6-fold site of Al, with 5 O at 1.93 to 2.12 Å and 1 N at 2.18 Å. One N lies on a 4-fold site of O, with 3 Al at 1.86 to 1.96 Å and 1 Mg at 2.18 Å. Those two atoms are 2.18 Å apart.", "relaxation_energy_eV": {"HSE06": 1.41, "DD-r²SCAN": 1.5, "HISS": 1.51, "r²SCAN": 1.35}, "phonon_energy_meV": {"HSE06": 70, "DD-r²SCAN": 71, "HISS": 71, "r²SCAN": 70}, "Huang_Rhys_factor": {"HSE06": 18.0, "DD-r²SCAN": 19.0, "HISS": 19.0, "r²SCAN": 17.0}}, {"charge": -2, "net_spin_μB": 0, "structure_in_HSE06": "One Mg lies on a 6-fold site of Al, with 5 O at 1.96 to 2.13 Å and 1 N at 2.04 Å. One N lies on a 4-fold site of O, with 3 Al at 1.78 to 1.85 Å and 1 Mg at 2.04 Å. Those two atoms are 2.04 Å apart.", "relaxation_energy_eV": {"HSE06": 1.43, "DD-r²SCAN": 1.5, "HISS": 1.51, "r²SCAN": 1.39}, "phonon_energy_meV": {"HSE06": 73, "DD-r²SCAN": 73, "HISS": 73, "r²SCAN": 73}, "Huang_Rhys_factor": {"HSE06": 18.0, "DD-r²SCAN": 19.0, "HISS": 19.0, "r²SCAN": 17.0}}], "electron_capture": {"reaction": "Mg_Al–N_O(-1) + e⁻ → Mg_Al–N_O(-2)", "centre": "repulsive", "energy_released_eV": {"HSE06": 4.16, "DD-r²SCAN": 4.99, "HISS": 4.78, "r²SCAN": 3.93}, "Marcus's_barrier_eV": {"HSE06": 1.33, "DD-r²SCAN": 2.03, "HISS": 1.78, "r²SCAN": 1.2}, "emitted_light_eV": {"HSE06": 2.74, "DD-r²SCAN": 3.49, "HISS": 3.27, "r²SCAN": 2.54}, "its_width_at_0_K_eV": {"HSE06": 0.8, "DD-r²SCAN": 0.82, "HISS": 0.82, "r²SCAN": 0.79}, "absorbed_light_that_frees_the_carrier_eV": {"HSE06": 5.57, "DD-r²SCAN": 6.49, "HISS": 6.29, "r²SCAN": 5.28}, "direct_multiphonon_cross_section_at_300_K_cm²": {"HSE06": "under 1e-24", "DD-r²SCAN": "under 1e-24", "HISS": "under 1e-24", "r²SCAN": "under 1e-24"}, "in_HSE06": {"coupling_eV_per_u½Å": 0.0078, "coupling_taken_at": "Mg_Al–N_O(-2)", "Sommerfeld_factor_at_300_K": 0.011}}, "hole_capture": {"reaction": "Mg_Al–N_O(-2) + h⁺ → Mg_Al–N_O(-1)", "centre": "attractive", "energy_released_eV": {"HSE06": 3.95, "DD-r²SCAN": 5.16, "HISS": 4.66, "r²SCAN": 3.22}, "barrier_rests_on_an_extended_curve_in": "HSE06, DD-r²SCAN and r²SCAN", "Marcus's_barrier_eV": {"HSE06": 1.13, "DD-r²SCAN": 2.23, "HISS": 1.65, "r²SCAN": 0.63}, "emitted_light_eV": {"HSE06": 2.54, "DD-r²SCAN": 3.66, "HISS": 3.16, "r²SCAN": 1.87}, "its_width_at_0_K_eV": {"HSE06": 0.79, "DD-r²SCAN": 0.82, "HISS": 0.82, "r²SCAN": 0.77}, "absorbed_light_that_frees_the_carrier_eV": {"HSE06": 5.37, "DD-r²SCAN": 6.66, "HISS": 6.17, "r²SCAN": 4.61}, "doubts_on_the_cross_section": "An attractive centre often captures much faster through its hydrogen-like states.", "direct_multiphonon_cross_section_at_300_K_cm²": {"HSE06": 1.8e-21, "DD-r²SCAN": "under 1e-24", "HISS": 3.5e-24, "r²SCAN": 1.5e-18}, "in_HSE06": {"coupling_eV_per_u½Å": 0.026, "coupling_taken_at": "Mg_Al–N_O(-1)", "Sommerfeld_factor_at_300_K": 31.0, "coefficient_at_300_K_cm³_per_s": 1.4e-14, "cross_section_cm²": {"150 K": 1.7e-21, "450 K": 5.1e-21}, "its_activation_energy_near_300_K_eV": 0.04}}, "agreement_between_methods": {"the_level_lies": {"in the gap's lower half": "HSE06, HISS and r²SCAN", "in the gap's upper half": "DD-r²SCAN"}, "the_lower_barrier_on_the_curves_is": {"the hole's": "HSE06, HISS and r²SCAN", "the electron's": "DD-r²SCAN"}, "the_electron's_capture_is": {"inverted": "HSE06, DD-r²SCAN, HISS and r²SCAN"}, "the_hole's_capture_is": {"inverted": "HSE06, DD-r²SCAN, HISS and r²SCAN"}, "range_of_λ_among_the_hybrids_as_percent_of_its_mean": 6}, "atoms_in_HSE06": {"orbital_that_takes_the_carrier": "By Löwdin's projections at x = 0.5 and one k-point, which can make like atoms differ, it has 78% on N1 (mostly p), and 0% on the half of the atoms that is furthest from the defect.", "bonds_and_near_distances_that_change_most_Å_from_-1_to_-2": ["Mg1–N1 2.179 → 2.035", "Al2–O7 1.960 → 2.080", "Al1–O6 1.927 → 2.031", "Al3–N1 1.957 → 1.855", "Al2–N1 1.883 → 1.788", "Al1–N1 1.857 → 1.782"], "columns": "atom | place at x = 0, in Å from the defect's middle | move to x = 1, in Å | moments at x = 0 and 1, in μB | Bader charges likewise", "nearest_atoms": ["Mg1 | -0.40 -0.68 0.75 | 0.06 0.04 -0.03 | 0.03 0.00 | 1.74 1.73", "N1 | 0.40 0.68 -0.75 | -0.02 -0.06 0.04 | 0.72 0.00 | -1.71 -2.41", "Al1 | 2.09 0.72 -1.53 | -0.09 -0.01 0.07 | 0.03 0.00 | 2.57 2.56", "Al2 | -0.36 2.09 0.23 | 0.03 -0.08 -0.09 | 0.03 0.00 | 2.57 2.56", "O1 | -1.36 -2.15 1.55 | 0.01 0.02 0.00 | 0.00 0.00 | -1.72 -1.72", "O2 | -1.12 0.93 1.57 | -0.01 0.00 0.01 | 0.01 0.00 | -1.72 -1.72", "Al3 | -0.33 -0.70 -1.93 | 0.02 0.06 0.04 | 0.03 0.00 | 2.58 2.57", "O3 | 1.40 -0.78 1.52 | 0.02 -0.04 0.05 | 0.02 0.00 | -1.71 -1.72", "O5 | 0.41 -1.98 -0.71 | 0.00 -0.05 0.01 | 0.01 0.00 | -1.72 -1.72", "O6 | 3.51 0.70 -2.83 | -0.01 0.01 0.01 | 0.00 0.00 | -1.73 -1.73", "O7 | -1.08 3.39 1.52 | 0.01 0.00 0.00 | 0.00 0.00 | -1.73 -1.72"]}, "curves_in_HSE06": {"columns": "x | Q in u½Å | the cell's energy in eV above its own minimum, of Mg_Al–N_O(-1) | of Mg_Al–N_O(-2). Brackets mark a point that the curve leaves out, as one charge's electrons are changing their state there or before it, and a dash one that wasn't obtained.", "points": ["-1.62 | -2.11 | 2.601 | 6.722", "-0.78 | -1.01 | 0.598 | 3.163", "-0.37 | -0.49 | 0.139 | 1.915", "0.00 | 0.00 | 0.000 | 1.030", "0.25 | 0.33 | 0.062 | 0.585", "0.50 | 0.65 | 0.251 | 0.263", "0.75 | 0.98 | 0.567 | 0.066", "1.00 | 1.30 | 1.012 | 0.000", "1.36 | 1.78 | 1.892 | 0.145", "1.74 | 2.27 | 3.077 | 0.606", "2.12 | 2.76 | (4.496) | 1.408", "2.51 | 3.26 | (5.923) | 2.609"]}, "host_crystal": {"primitive_cell_Å": ["-4.7596 0.0000 0.0000", "2.3798 -4.1219 0.0000", "-2.3798 1.3740 4.3321"], "supercell_matrix": [[-2, -3, -1], [0, 2, -1], [3, 0, -1]], "nearest_image_Å": 12.7, "means_over_directions_in_r²SCAN": {"optical_permittivity": 3.1, "static_permittivity": 10.1, "mean_longitudinal_optical_phonon_meV": 108}, "masses_of_one_band_and_valley_in_HSE06": {"electron": {"density_of_states": 0.38, "harmonic_mean": 0.38}, "hole": {"density_of_states": 2.1, "harmonic_mean": 0.9}}}, "notes_on_the_results": {"notes_with_values_in_HSE06_unless_they_name_another_method": ["In the search for starts this pair at -2 lay above its separated parts at every Fermi level, so there it isn't bound, and would last only while they can't move."]}, "run_times": ["HSE06 relaxation and search for lower electronic states in our DFT code, 3 runs (190 atoms): 21 to 27 s each on one H100.", "HSE06 in our DFT code: both charges' relaxations, the points of both curves, and the searches for lower electronic states (190 atoms): 158 s on one H100.", "HSE06 relaxation of the perfect supercell, and band edges in the primitive cell, in our DFT code (190 atoms): 22 s on one H200.", "HSE06 electron–phonon couplings with the band edges in our DFT code (190 atoms): 113 s on one H100.", "DD-r²SCAN in our DFT code: both charges' relaxations, the points of both curves, and the searches for lower electronic states (190 atoms): 233 s on one H100.", "DD-r²SCAN relaxation of the perfect supercell, and band edges in the primitive cell, in our DFT code (190 atoms): 14 s on one H200.", "HISS in our DFT code: both charges' relaxations, the points of both curves, and the searches for lower electronic states (190 atoms): 240 s on one H100.", "HISS relaxation of the perfect supercell, and band edges in the primitive cell, in our DFT code (190 atoms): 28 s on one H200.", "r²SCAN in our DFT code: both charges' relaxations, the points of both curves, and the searches for lower electronic states (190 atoms): 547 s on 32 vCPUs (Intel Xeon 6975P-C).", "r²SCAN relaxation of the perfect supercell, and band edges in the primitive cell, in our DFT code (190 atoms): 12 s on 32 vCPUs (AMD EPYC)."]}